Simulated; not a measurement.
{"formula": "Bi4Te3", "space_group": "R-3m", "property": "Bader charges", "method": {"name": "r²SCAN+rVV10, with Bader's analysis of the density", "program": "our DFT code", "known_error": "In our tests on over 100 crystals, our DFT code's and VASP's mean charges of an element differed by 0.01 e in the median, and by about 0.3 e at most, in perchlorates, where our DFT code's match a calculation with all the electrons."}, "notes": ["Sites are numbered by element in the order of the structure's list, and are given only where an element's atoms differ by 0.05 e or more.", "A Bader charge is not an oxidation state: in a salt it's usually smaller, and in an alloy it also counts how the atoms share the space.", "Our own script averages the atoms' charges, and gives any maximum of the density on a bond between two like atoms of a non-metal or metalloid to those atoms.", "Electrons between the atoms, as in an electride, count as an atom's unless the density has a maximum there.", "The values leave out spin–orbit coupling."], "caution": "The crystal's structure or ground state is in some doubt; see the notes after the results.", "structure": {"cell": {"a": 4.449, "c": 42.438}, "sites": [["Bi", "6c", 0, 0, 0.1472], ["Bi", "6c", 0, 0, 0.2863], ["Te", "3a", 0, 0, 0], ["Te", "6c", 0, 0, 0.4205]], "relaxed_in": "r²SCAN+rVV10", "starting_structure": "a measured one from the Crystallography Open Database"}, "values": {"mean_charges_e": {"Bi": 0.4, "Te": -0.53}, "charges_of_unlike_sites_e": {"Bi1": 0.07, "Bi2": 0.72, "Te1": -0.64, "Te2": -0.47}, "mean_basin_volumes_Å3": {"Bi": 31.7, "Te": 38.5}}, "ground_state": {"method": "r²SCAN+rVV10", "program": "our DFT code", "energy_above_hull_meV_per_atom": 0, "magnetic_order": "none"}, "notes_on_the_results": {"notes": ["The remaining notes are on the crystal's structure and ground state.", "The ground state's bands, in r²SCAN+rVV10, touch or overlap only slightly, and that functional can close a real gap."]}, "run_times": {"this_property": ["Our DFT code, r²SCAN+rVV10 single point with Bader charges (7 atoms, 169 k-points): 12 s on 4 vCPUs (Intel Xeon)."]}}